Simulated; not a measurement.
{"formula": "Rb2Ho2HfS6", "space_group": "C2/m", "property": "relaxed structure and formation energy", "method": {"name": "r²SCAN+rVV10", "program": "our DFT code"}, "notes": ["A learned potential took the relaxation's first steps, and DFT finished it. No distortion of lower symmetry was looked for, except any that an order of spins or orbitals brings, so the crystal may be unstable against one.", "The hull is built from a list of measured and predicted phases of these elements, in the same method. Most of those were relaxed by a learned potential and then loosely by DFT, which in a few left the potential's cell as it was.", "A label such as S1 counts that element's sites, in the structure's order.", "The formation energy is relative to bcc Rb, hcp Ho (taken without spin, though weak 5d moments would lower that metal by about 20 meV per atom in r²SCAN with 4f frozen), hcp Hf and orthorhombic S₈.", "Our list of phases has no other structure of this formula, so none was compared.", "Ho is calculated as trivalent, with its 4f electrons held in the core, so their moment and levels are left out. Its PAW file is pslibrary's, regenerated with an added f projector that was set by agreement with VASP.", "Holding 4f in the core leaves false steps in formation energy from one lanthanide to the next. The energy above the hull mostly cancels these steps. A frozen 4f shell overstates the lanthanides' contraction. In our r²SCAN tests against measured cells, insulators' volumes were typically 2% too large with Pr or Nd and 1 to 2% too small with Dy to Tm, against 0.5% too large with Y, La or Lu.", "The gap in r²SCAN+rVV10 is usually too narrow, but the 4f levels that are left out, above all Pr's and Tb's, can really lie inside a wide gap, and make the real one narrower still."], "structure": {"cell": {"a": 6.733, "b": 11.593, "c": 8.088, "beta": 106.61}, "sites": [["Rb", "4g", 0, 0.1707, 0], ["Ho", "4h", 0, 0.3334, 0.5], ["Hf", "2c", 0, 0, 0.5], ["S", "4i", 0.2514, 0, 0.3138], ["S", "8j", 0.223, 0.158, 0.6872]], "relaxed_in": "r²SCAN+rVV10", "before_relaxation": {"source": "a calculated one from the Alexandria database", "space_group": "C2/m", "cell": {"a": 6.798, "b": 11.689, "c": 8.202, "beta": 106.44}, "sites": [["Rb", "4g", 0, 0.17, 0], ["Ho", "4h", 0, 0.3334, 0.5], ["Hf", "2c", 0, 0, 0.5], ["S", "4i", 0.2513, 0, 0.3164], ["S", "8j", 0.2213, 0.158, 0.6847]]}}, "values": {"formation_energy_eV_per_atom": -2.096, "energy_above_hull_meV_per_atom": 0, "band_gap_eV": 2.36, "gap_is_direct": false, "least_direct_gap_eV": 2.68, "density_g_per_cm3": 4.78, "volume_Å3_per_atom": 27.5, "magnetic_order_without_4f_moments": "none", "dimensions_of_bonding": 3, "is_polar": false, "nearest_neighbours_Å": {"Hf–S": 2.57, "Ho–S": 2.71, "Rb–S": 3.28}, "neighbours": {"Rb": "6 S (2 at 3.28, 2 at 3.29 and 2 at 3.34 Å)", "Ho": "6 S (2 at 2.71 and 4 at 2.72 Å) [HoS₆ octahedron, angles 83 to 94°]", "Hf": "6 S at 2.57 Å [HfS₆ octahedron]", "S1": "1 Hf at 2.57 Å, 2 Ho at 2.71 Å and 2 Rb at 3.28 Å", "S2": "1 Hf at 2.57 Å, 2 Ho at 2.72 Å and 2 Rb at 3.29 and 3.34 Å"}, "shortest_distances_of_other_pairs_Å": {"Rb–Rb": 3.84, "Ho–Ho": 3.86, "Ho–Hf": 3.87}, "lowest_mixture_of_other_formulas": [{"formula": "Rb3Ho3HfS8", "space_group": "R-3m", "share_of_atoms": 0.909, "formation_energy_eV_per_atom": -2.116, "structure_is_from": "Alexandria"}, {"formula": "HfS2", "space_group": "P-3m1", "share_of_atoms": 0.091, "formation_energy_eV_per_atom": -1.806, "structure_is_from": "the Materials Project"}], "energy_above_that_mixture_meV_per_atom": -8}, "notes_on_the_results": {"notes": ["Through its 6 S, Ho shares edges with 3 Ho and 3 Hf. Through its 6 S, Hf shares edges with 6 Ho. That count leaves out Rb.", "The relaxed crystal is itself among the listed phases, one from Alexandria.", "No moments survive from a start with parallel spins.", "The band gap is indirect, from Γ to the zone-boundary point k = (0, 1, 0). The least direct gap lies at the zone-boundary point k = (0, 1, 0). Here k is in the reciprocal axes of the conventional cell.", "A further run with spin–orbit coupling gave no result, since in it the electrons did not reach self-consistency."], "on_the_method": {"known_error": "On compounds with a large volume per atom in our tests, it missed measured formation enthalpies by 0.06 eV per atom and volumes by 1.7% on average. Its competing phases and elements may have used any of our builds. Put on one zero, their energies agreed within 0.13 meV per atom in nine of ten, but about one magnetic run in fifty ended in another state."}}, "run_times": {"relaxation_and_ground_state": ["The learned potential PET-OMat, first guess at the structure, which DFT may not use (11 atoms): 11 s on 4 vCPUs (AMD EPYC).", "Our DFT code, r²SCAN+rVV10 single point (11 atoms, 30 k-points, spin-polarised): 27 s on 4 vCPUs (Intel Xeon).", "Our DFT code, r²SCAN+rVV10 single point (11 atoms, 180 k-points): 8 s on 16 vCPUs (Intel Xeon).", "Our DFT code, r²SCAN+rVV10 relaxation (11 atoms, 30 k-points, 5 steps): 10 s on 16 vCPUs (Intel Xeon).", "Our DFT code, r²SCAN+rVV10 single point with band energies (11 atoms, 32 k-points, bands at 76 k-points): 10 s on 16 vCPUs (Intel Xeon).", "Our DFT code, r²SCAN+rVV10 single point with band energies (11 atoms, 32 k-points, bands at 10 k-points): 23 s on 4 vCPUs (Intel Xeon)."]}}